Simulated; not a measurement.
{"material": "amorphous Sn₇₁Ge₁₅Ga₁₄ oxide", "nominal_atomic_percent": {"Ga": 4.78, "Ge": 5.12, "O": 65.87, "Sn": 24.23}, "how_its_cells_were_made": "The learned potential PET-MAD-S 1.6 cooled 6 melts of about 99 atoms (starting temperature 3300 to 3700 K) at 72 to 82 K/ps, with its pressure corrected to DFT's, to 45% of their starting temperature, and then to 300 K in a few ps. VASP, in r²SCAN+rVV10 without spin, then relaxed each glass's atoms and volume at 0 K. Springs kept the hot anions from pairing. So fast a quench leaves more disorder than a real glass has, and the composition may really crystallise or unmix.", "cell": "Number 3 of 6. One cell's values scatter about the glass's.", "atoms_in_the_cell": {"Ga": 4, "Ge": 5, "O": 64, "Sn": 24}, "structure": {"method": "A learned potential's quench, last relaxed in r²SCAN+rVV10 by our DFT code.", "cubic_cell_side_angstrom": 10.786, "positions_angstrom": {"Ga": [[9.1, 8.99, 9.52], [3.93, 4.9, 7.76], [9.85, 2.83, 3.07], [6.71, 9.39, 10.61]], "Ge": [[6.3, 4.09, 0.07], [2.32, 2.99, 9.36], [7.75, 4.49, 4.31], [3.76, 5.41, 0.57], [7.9, 1.43, 1.36]], "O": [[1.01, 5.94, 4.28], [0.75, 6.59, 9.93], [2.23, 7.72, 7.83], [2.21, 4.81, 1.14], [9.43, 3.88, 4.59], [5.86, 1.0, 8.38], [2.82, 2.65, 7.73], [0.07, 9.18, 9.16], [5.8, 0.27, 5.77], [1.4, 3.06, 4.73], [9.03, 7.58, 8.21], [9.55, 1.74, 0.87], [2.38, 1.56, 10.34], [2.93, 1.4, 2.59], [10.03, 6.64, 1.73], [6.08, 4.09, 9.15], [6.33, 3.35, 4.36], [7.86, 2.23, 6.22], [8.16, 8.14, 0.09], [7.45, 5.49, 5.73], [0.75, 3.72, 9.85], [8.16, 2.05, 3.01], [5.17, 9.02, 4.18], [9.26, 4.61, 0.02], [3.34, 4.36, 3.41], [1.82, 7.46, 2.31], [5.22, 3.88, 6.85], [8.6, 10.45, 6.86], [4.83, 5.96, 4.67], [6.88, 8.23, 6.44], [2.35, 10.7, 5.02], [7.84, 4.94, 2.65], [8.5, 2.73, 8.52], [5.81, 0.65, 3.1], [0.15, 9.47, 3.55], [6.64, 5.78, 0.27], [0.29, 8.71, 6.38], [10.69, 0.77, 5.72], [4.7, 6.59, 7.59], [4.26, 9.18, 6.97], [3.13, 9.74, 2.63], [3.79, 6.92, 10.42], [0.36, 1.55, 3.01], [0.26, 2.98, 7.02], [2.75, 4.88, 6.25], [9.34, 7.78, 4.76], [10.54, 1.16, 9.02], [3.3, 4.5, 9.47], [5.45, 9.06, 1.17], [7.53, 10.53, 1.28], [10.4, 5.93, 6.85], [0.79, 10.21, 0.72], [3.01, 7.81, 5.09], [7.5, 7.72, 2.86], [5.77, 8.93, 9.06], [3.79, 1.99, 5.17], [4.76, 4.02, 0.9], [6.97, 2.5, 0.37], [1.95, 0.02, 7.65], [7.84, 10.27, 9.33], [3.03, 9.35, 10.14], [8.11, 10.39, 4.14], [4.17, 6.61, 2.0], [0.2, 3.96, 2.16]], "Sn": [[8.52, 6.96, 6.4], [0.69, 4.58, 5.82], [6.66, 9.46, 2.87], [9.74, 9.81, 5.24], [6.55, 2.72, 7.84], [1.38, 10.75, 2.47], [3.01, 6.38, 3.66], [7.05, 1.32, 4.62], [5.03, 7.65, 5.76], [1.88, 1.65, 6.23], [9.57, 1.52, 7.23], [8.02, 6.53, 1.4], [0.06, 7.47, 3.34], [3.99, 8.1, 8.78], [2.23, 9.2, 6.39], [1.93, 3.09, 2.74], [4.43, 3.91, 5.04], [1.39, 10.69, 9.67], [9.76, 2.81, 10.03], [4.15, 0.19, 4.12], [3.5, 8.42, 1.16], [0.31, 5.28, 0.51], [0.31, 7.37, 8.2], [6.57, 10.13, 7.52]]}}, "density": {"method": "The volume that VASP's r²SCAN+rVV10 gave after the learned potential's quench.", "known_error": "It was 4% from the measured density (root mean square) in 45 oxide glasses and dense films.", "g_per_cm3": 5.97}, "thermal_conductivity": {"method": "Calculated by the harmonic theory of Allen and Feldman, in r²SCAN+rVV10 without spin, by our plane-wave PAW DFT code. That relaxed the cell's atoms again at its volume, to 0.003 eV/Å, and found its force constants by perturbation theory, at 500 eV and Γ. They were interpolated to 4×4×4 wavevectors, with the long-ranged forces of the Born charges. A mode's diffusivity sums its couplings to the others by the heat flux, and we gave that sum's delta function a Gaussian's standard deviation of 1.1 meV, which is four spacings of the lower half of the modes. The modes have Bose–Einstein statistics, and the structure is frozen at every temperature. Anharmonicity, the long free paths of sound waves, any electrons' heat and a film's interfaces are left out.", "known_error": "It usually reads low, and it failed its check on films. For about 55 bulk oxide glasses at room temperature, it gave a median 0.8 of the measured value, and 0.65 to 1.1 for eight in ten. About a quarter of those were measured as diffusivities, which we multiplied by our own heat capacities. For 19 oxide and nitride films the median was 0.8 too, but that range was 0.5 to 1.6, and it predicted the changes between one laboratory's films no better than assuming none. In–Zn and In–Ga–Zn oxides read 0.45 to 0.75, and no oxide of Hf or Zr could be checked. Other temperatures are nearly unchecked, and the cold values can be much lower still, as Si₃N₄'s was at 100 K.", "at_300_k_w_per_m_k": 0.75, "along_x_y_and_z_at_300_k_w_per_m_k": [0.736, 0.759, 0.755], "by_temperature_w_per_m_k": {"100 K": 0.418, "150 K": 0.553, "200 K": 0.644, "250 K": 0.706, "300 K": 0.75, "400 K": 0.804, "500 K": 0.833, "600 K": 0.851}}, "dielectric_response": {"method": "Perturbation theory in r²SCAN+rVV10 by our DFT code, on a shifted 2×2×2 mesh, with the ions' part from the harmonic modes at Γ. One soft mode can dominate that part in a cell.", "known_error": "These weren't themselves checked against measurements. In 356 oxide cells both constants were a median 2% above those of a method in VASP, whose static constant erred by about 25% against measured oxides. That one was 1.6 to 1.8 times too high for five of nine films with much La or Zr, and only 0.4 to 0.6 of the four highest measured constants, those of Nb₂O₅, SrTa₂O₆, LaLuO₃ and a bismuth borate.", "electronic_dielectric_constant": 3.97, "static_dielectric_constant": 13.0, "mean_born_charges_e": {"Ga": 3.03, "Ge": 3.61, "O": -2.01, "Sn": 4.1}}, "run_times": ["r²SCAN+rVV10 relaxation, perturbation theory with a field and Allen–Feldman sums in our DFT code (97 atoms): 599 s on 16 vCPUs (AMD EPYC)."]}